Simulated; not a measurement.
{"formula": "Pd2PtGa", "space_group": "P4/mbm", "property": "optical response and colour of a metal", "method": {"name": "r²SCAN", "program": "dft", "known_error": "In our tests on 21 metals, its reflectance near 633 nm missed the measured one by 4 percentage points in the median, but by 19 to 28 in copper, TiN and AuAl₂, and in an earlier test by 38 in VN."}, "notes": ["The spectrum is that of independent particles, without local fields or spin–orbit coupling. The free electrons' damping isn't calculated, but taken as 0.1 eV. The transitions between bands are smeared by 0.1 eV, and their lifetimes, which would smooth peaks and dips, are left out.", "A reflectance is a flat surface's at normal incidence, and the colour is that of its mirror reflection in daylight. They and ε are means over polarisations. The film is free-standing and has that mean ε, and the sunlight is AM1.5G. The sphere is far smaller than the wavelength, and a value for a range is a mean over photon energy.", "The lowest plasmon is taken as the first energy at which ε₁ rises through zero with an ε₂ under 2, or under 5 if that zero is sharp."], "values": {"unscreened_plasma_energy_of_free_electrons_eV": 4.42, "polarisation_of_plasmon_and_onset": "none, as they are those of the mean ε", "lowest_plasmon_eV": null, "interband_onset_eV": null, "reflectance_percent": {"450 nm": 58, "550 nm": 60, "633 nm": 60, "650 nm": 60}, "permittivity_at_633_nm": {"ε1": -3.1, "ε2": 26}, "interband_ε2": {"0.5 eV": 64, "0.75 eV": 40, "1 eV": 37, "1.25 eV": 32, "1.5 eV": 33, "2 eV": 25, "3 eV": 14, "5 eV": 6.7}, "plasmonic_quality_−ε1/ε2_at_633_nm": 0.12, "colour_CIELAB": {"L*": 82, "a*": -1, "b*": 2, "C*": 2}, "sunlight_absorbed_by_an_opaque_piece_percent": 38, "daylight_through_a_10_nm_film_percent": 18, "width_of_hyperbolic_range_eV": 0.0, "absorption_of_a_small_sphere_in_water_um2_per_um3": {"400 to 700 nm": 14, "700 to 1350 nm": 4.3}, "mean_interband_ε2_from_800_to_2500_nm": 38}, "structure": {"cell": {"a": 5.403, "c": 4.052}, "sites": [["Pd", "4g", 0.1972, 0.6972, 0], ["Pt", "2b", 0, 0, 0.5], ["Ga", "2c", 0, 0.5, 0.5]], "relaxed_in": "r²SCAN", "starting_structure": "a calculated one, made by putting other elements into a structure from the Materials Project or the Crystallography Open Database and relaxing it with the learned potential PET-OMat"}, "ground_state": {"method": "r²SCAN", "program": "dft", "energy_above_hull_meV_per_atom": 14, "magnetic_order": "none"}, "notes_on_the_results": {"notes": ["The free electrons' plasma energy is 4.42 eV (4.4 across c and 4.5 along c). The mean ε₁ first rises through zero at 1.20 eV, but with an ε₂ of 33 that is too damped to count as a plasmon. The mean ε has no plasmon up to 24 eV.", "The mean ε₂ of the transitions between bands is already over 1 at 0.3 eV, the lowest energy that is looked at, so no onset is given.", "The absorption of a small sphere of it in water has no strong, clear peak between 0.5 and 5 eV, but rises to 67 μm² per μm³ by 5 eV. The sphere's plasmon needs ε₁ near −3.5 and a small ε₂.", "From 6.83 eV to 7.63 eV, ε₁ is negative for one polarisation and positive for another, and that is the widest of several such stretches. But to count as hyperbolic it has to be larger in size than ε₂ in both, and no such range is 0.05 eV wide. Within that stretch it comes nearest at 7.36 eV, where ε is −0.75 + 4.3i across c and 0.56 + 4.2i along c.", "The remaining notes are on the crystal's structure and ground state.", "Another structure of this formula, one from Alexandria in space group Fmmm, lies 5 meV per atom below the crystal."]}, "run_times": {"this_property": ["r²SCAN single point with independent-particle optics (8 atoms, 504 k-points, 252-point k-mesh for the optics, 135 bands, k·p interpolation between the k-points): 77 s on 4 vCPUs (AMD EPYC)."]}}